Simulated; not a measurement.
{"formula": "HfMn6Ga2Sn4", "space_group": "P6/mmm", "property": "plasma frequency and Fermi velocity", "method": {"name": "r²SCAN", "program": "The DFT code and BoltzTraP2 26.3.1", "known_error": "In our tests on 28 metals, its plasma frequencies missed the measured ones by 13% in the median and were mostly too high, most of all in the magnets Fe and FeSn, at 1.7 and 2.6 times the measured."}, "notes": ["BoltzTraP2 interpolated the bands from 488 irreducible k-points. The sums over the Fermi surface are at 300 K, without spin–orbit coupling. The plasma frequency is Drude's, unscreened. All electrons are taken to have one mean free path λ, which isn't calculated. Correlations that make electrons heavier are left out.", "These are the figures of the magnetic order that is given, and can change much with that order.", "The remaining notes are on the crystal's structure and ground state.", "r²SCAN puts grey tin, the reference for Sn, about 0.1 eV per atom too far below white tin, the metal (against the real difference in Mehl et al., arXiv:2010.07168). So a metal's formation energy can be about 0.1 eV too high for each Sn atom, as our fit to measured intermetallics also finds, with a wide scatter. That changes its energy above the hull only where elemental Sn is a competing phase.", "r²SCAN can give a metal moments that are too large, or that the real one lacks, and can choose the wrong order.", "r²SCAN's large moments on Mn made several metals' volumes over 5% too large in our tests."], "values": {"plasma_frequency_eV": 3.69, "rms_fermi_velocity_1e5_m_per_s": 4.44, "resistivity_times_mean_free_path_1e-16_ohm_m2": 18.8, "lowest_plasma_frequency_eV": 3.34, "highest_plasma_frequency_eV": 3.86, "resistivity_times_mean_free_path_along_best_axis_1e-16_ohm_m2": 16.5, "resistivity_times_mean_free_path_along_worst_axis_1e-16_ohm_m2": 26.3, "spin_polarisation_of_current_percent": 43}, "structure": {"cell": {"a": 5.502, "c": 8.827}, "sites": [["Hf", "1a", 0, 0, 0], ["Mn", "6i", 0.5, 0, 0.2292], ["Ga", "2c", "1/3", "2/3", 0], ["Sn", "2d", "1/3", "2/3", 0.5], ["Sn", "2e", 0, 0, 0.3304]], "relaxed_in": "r²SCAN", "starting_structure": "a calculated one, made by putting other elements into a structure from the Materials Project or the Crystallography Open Database and relaxing it with the learned potential PET-OMat"}, "ground_state": {"method": "r²SCAN", "program": "dft", "energy_above_hull_meV_per_atom": 20, "magnetic_order": "ferromagnetic"}, "notes_on_the_results": {"notes": ["The plasma frequency is 3.86 eV in the ab plane and 3.34 along c, with a root mean square of 3.69.", "The resistivity times λ is 16.5 × 10⁻¹⁶ Ω m² in the ab plane and 26.3 along c, with a harmonic mean of 18.8.", "The mean plasma frequency is 3.12 eV for the majority spin and 1.98 eV for the minority spin, which add in squares. In these sums the two spins have 0.14 and 0.34 states per eV and atom, with root-mean-square velocities of 6.99 and 2.82 × 10⁵ m/s. With one relaxation time, the current's spin polarisation is 43%, in favour of the majority spin."]}, "run_times": {"this_property": ["r²SCAN single point with band energies, 8 runs (13 atoms, 486 k-points, spin-polarised): from 25 s (bands at 95 k-points) to 82 s (bands at 320 k-points) on 16 vCPUs (AMD EPYC), summing to 6.2 min.", "BoltzTraP2, band interpolation and Boltzmann transport, 4 runs (13 atoms): from 9 s (16 bands, 48 irreducible k-points) to 12 s (17 bands, 488 irreducible k-points) on 4 vCPUs (Intel Xeon), summing to 42 s.", "Together these used 1.7 vCPU-hours."]}}